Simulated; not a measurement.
{"formula": "NiFe2Br6Cl2", "space_group": "P-3", "property": "magnetic ground state among collinear orders", "method": {"name": "r²SCAN+U+rVV10 (U = 2.4 eV on Ni and 2.5 eV on Fe)", "program": "dft", "known_error": "On oxides and halides with a U in our tests, it told rightly whether a magnet has a net moment or is an antiferromagnet in 158 of 184, missed measured ordered moments by 0.3 μB on average, and gave an order to 10 of 11 that really have none. Its competing phases and elements may have used any of our builds. Put on one zero, their energies agreed within 0.13 meV per atom in nine of ten, but about one magnetic run in fifty ended in another state."}, "notes": ["The moments are spins alone, and a site's is that within a sphere whose radius is about 0.4 of its atom's shortest bond.", "In our tests on five chlorides and bromides, the gap in r²SCAN with a U was up to 1.5 eV too narrow."], "caution": "Some of these results are doubtful; see the notes after them.", "structure": {"cell": {"a": 6.486, "c": 8.924}, "sites": [["Ni", "1a", 0, 0, 0], ["Fe", "2d", "1/3", "2/3", 0.2539], ["Br", "6g", -0.0103, 0.313, 0.1687], ["Cl", "2d", "1/3", "2/3", 0.4938]], "relaxed_in": "r²SCAN+U+rVV10 (U = 2.4 eV on Ni and 2.5 eV on Fe)", "starting_structure": "a calculated one from the Alexandria database"}, "values": {"magnetic_order": "ferrimagnetic", "kind_of_order_is_decided_in_this_method": true, "net_moment_μB_per_formula_unit": 8.0, "magnetisation_T": 0.29, "site_moments_μB": {"Ni": -1.58, "Fe": 3.78, "Br": 0.09, "Cl": 0.2}, "list_of_orders": [{"order": "the ground state's order (spins opposed in all of the Fe–Ni pairs at 4.38 Å and none of the Fe–Fe pairs at 5.81 Å)", "energy_meV_per_magnetic_atom": -71}, {"order": "spins opposed in all of the Fe–Ni pairs at 4.38 Å and all of the Fe–Fe pairs at 5.81 Å", "energy_meV_per_magnetic_atom": -70}, {"order": "spins opposed in 2/3 of the Fe–Ni pairs at 4.38 Å and 2/3 of the Fe–Fe pairs at 5.81 Å", "energy_meV_per_magnetic_atom": -49}, {"order": "parallel spins", "energy_meV_per_magnetic_atom": 0}]}, "ground_state": {"method": "r²SCAN+U+rVV10", "program": "dft", "energy_above_hull_meV_per_atom": 98}, "notes_on_the_results": {"notes": ["By their coarse meshes of k-points, the list's energies can be several meV off.", "Spins are opposed in all of the Fe–Ni pairs at 4.38 Å and in none of the Fe–Fe pairs at 5.77 Å.", "This is the lowest state found from 11 collinear starts. The list's distances and energies, per Ni or Fe atom, are from rougher runs with fewer k-points, on the structure relaxed from parallel spins. With the two compared states relaxed and with the full k-points, this state lies 73 meV per Ni or Fe atom below parallel spins. The list leaves out further states, from −49 up."]}}